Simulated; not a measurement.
{"formula": "YbCoC2", "space_group": "Amm2", "property": "magnetic moments under pressure", "method": {"name": "r²SCAN, from cells of slightly less and more volume with the shape and atoms relaxed, at 0 K", "program": "dft", "known_error": "In our tests of r²SCAN on three strongly magnetic metals, the net moment's fall with pressure was within 12% of the measured one in two of them, but three times too small in YFe₂, and in 29 crystals whose d ln m/d ln V was 1 or more, another meta-GGA found no magnetic order in half, and typically differed by a factor of two in the rest."}, "notes": ["The values leave out spin–orbit coupling.", "The remaining notes are on the crystal's structure and ground state.", "r²SCAN binds trivalent Yb too weakly, by about 0.6 eV for each Yb atom beyond its usual error, and divalent YbCl₂ by 0.4, in our tests against measurement. It also puts Yb's filled 4f levels too high, which narrows the gap of a compound of divalent Yb or closes it.", "r²SCAN can give a metal moments that are too large, or that the real one lacks, and can choose the wrong order."], "values": {"log_moment_slope_with_log_volume": 1.27, "hydrostatic_bulk_modulus_GPa": 140}, "structure": {"cell": {"a": 3.562, "b": 4.468, "c": 5.877}, "sites": [["Yb", "2a", 0, 0, 0], ["Co", "2b", 0.5, 0, 0.387], ["C", "4e", 0.5, 0.1539, 0.6978]], "relaxed_in": "r²SCAN", "starting_structure": "a calculated one from the Materials Project"}, "ground_state": {"method": "r²SCAN", "program": "dft", "energy_above_hull_meV_per_atom": 0, "magnetic_order": "ferromagnetic"}, "notes_on_the_results": {"notes": ["With 2% less and more volume (steps of 0.02 in ln V), and the shape and atoms relaxed, in the same magnetic order, the pressure changes by +2.93 and −2.66 GPa, which is a bulk modulus of 140 GPa. Each 1% of volume changes a by 0.64%, b by 0.19% and c by 0.18%.", "The integral of the spin density's size, which is 0.29 μB per atom, changes by −2.22% when squeezed and by +2.85% when stretched, so d ln m/d ln V is 1.27. The net moment changes by −0.008 and +0.013 μB per formula unit.", "The remaining notes are on the crystal's structure and ground state.", "Spin–orbit coupling takes the ground state's density of states at the Fermi level from 0.44 to 0.57 per eV per atom."]}, "run_times": {"this_property": ["r²SCAN relaxation in a fixed cell, 6 runs (4 atoms, 4,500 k-points, spin-polarised): from 1.8 min (1 step) to 4.6 min (5 steps) on 16 vCPUs (AMD EPYC), summing to 20 min."]}}